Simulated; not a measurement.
{"material": "Au(001) on B-ended Mo₂B(001) (CuAl₂ structure)", "family": "metal films on borides", "design": {"metal": "Au(001)", "substrate": "Mo2B(001):B"}, "interface": "Au(001) on B-ended Mo₂B(001) (CuAl₂ structure)", "metal_structure": "fcc", "model": "A clean film on a clean face, at 0 K. It is strained to a common cell with at least six of its atoms to a layer, and never to a smaller one or a multiple of that, even where the two lattices match, so it usually meets the face at many different sites. The work of adhesion is the work to part them, or twice the metal's surface energy if that is less. The contact angle follows from it by the Young–Dupré equation.", "method": "r²SCAN+rVV10 with PAW at 450 eV, in the DFT code. The learned potential PET-MAD searched for the face's reconstruction and the film's placing, and DFT relaxed the lowest that it found, with the ceramic's lower half held and the film's outer layers rigid. There is no dipole correction. Each material's crystal and surface energy, and an insulator's band edges, were calculated once beforehand, and aren't among this design's timed runs.", "check_against_measurements": {"summary": "The work of adhesion was compared with published wetting, mostly read at second hand (Samsonov 1973, Passerone 2006 and 2007, and others). Nearly all is of liquid drops, whose works were divided by 0.78, the median ratio of the liquids' measured tensions to the calculated surface energies. On 18 pairs, changes were 1.21 J/m² off, against 1.36 for predicting none. All 18 were calculated to wet fully, though 13 were measured at over 90°, perhaps on oxidised faces. Each value is then twice the metal's surface energy, whatever the substrate. With one disputed pair, Cu on TiB₂, the method is no better than predicting no change. The height is unchecked. Those pairs are all on TiB₂, ZrB₂ and HfB₂, so the other borides are unchecked, as are films of Sb, Bi and compounds.", "properties": {"work of adhesion": {"bar": "missed, with an error in a change of 1.21 J/m² where at most 0.45 was allowed, and 55% of signs right where 80% were needed", "least_change_taken_as_resolved": "1.3 J/m²"}}}, "warnings": ["This face's ending names its highest atoms, or an ionic crystal's highest cation, which needn't make up its whole outer plane.", "To fit the cell, the film is strained by over 7% in one direction, far more than a thick film would hold. The work to part is that strained film's, while the metal's surface energy, which sets the contact angle and caps the work of adhesion, is the unstrained one."], "caution": "Some of these results are doubtful; see the notes after them.", "work_of_adhesion_J_per_m2": 2.79, "work_to_part_J_per_m2": 2.86, "work_to_part_before_sides_relax_J_per_m2": 3.17, "work_to_part_by_PET_MAD_J_per_m2": 2.38, "given_back_as_sides_relax_J_per_m2": {"film": 0.22, "ceramic": 0.09}, "contact_angle_degrees": 0, "metal_surface_energy_J_per_m2": 1.39, "ceramic_surface_energy_mean_of_both_faces_J_per_m2": 3.36, "first_layer_above_highest_ceramic_atom_angstrom": 1.62, "first_layer_to_nearest_ceramic_atom": {"Au–Mo": {"least_angstrom": 2.79, "mean_angstrom": 2.85, "film_atoms": 14, "film_atoms_near_the_least": 14, "near_means_within_angstrom": 0.35}, "Au–B": {"least_angstrom": 2.14, "mean_angstrom": 2.29, "film_atoms": 14, "film_atoms_near_the_least": 12, "near_means_within_angstrom": 0.35}}, "in_the_top_angstrom_of_a_cell_of_the_bare_face": "2 B and 4 Mo", "area_angstrom2": 122.3, "film_principal_strains": [0.0899, -0.0463], "angle_as_laid_between_film_shortest_in_plane_bond_and_face_shortest_repeat_degrees": 0.0, "k_mesh": [5, 1, 1], "crystals": ["Mo₂B is indexed in I4/mcm, with a = 5.530 Å, c = 4.740 Å, as DFT relaxed it. It started from the Crystallography Open Database's entry 1511240, which PET-MAD relaxed first."], "structure_relaxed_by_PET_MAD": {"cell_angstrom": [[5.53, 0.0, 0.0], [0.0, 22.12, 0.0], [0.0, 0.0, 26.784]], "elements": ["Mo", "Mo", "Mo", "Mo", "Mo", "Mo", "Mo", "Mo", "Mo", "Mo", "Mo", "Mo", "Mo", "Mo", "Mo", "Mo", "B", "B", "B", "B", "B", "B", "B", "B", "Mo", "Mo", "Mo", "Mo", "Mo", "Mo", "Mo", "Mo", "Mo", "Mo", "Mo", "Mo", "Mo", "Mo", "Mo", "Mo", "B", "B", "B", "B", "B", "B", "B", "B", "Mo", "Mo", "Mo", "Mo", "Mo", "Mo", "Mo", "Mo", "Mo", "Mo", "Mo", "Mo", "Mo", "Mo", "Mo", "Mo", "B", "B", "B", "B", "B", "B", "B", "B", "Mo", "Mo", "Mo", "Mo", "Mo", "Mo", "Mo", "Mo", "Mo", "Mo", "Mo", "Mo", "Mo", "Mo", "Mo", "Mo", "B", "B", "B", "B", "B", "B", "B", "B", "Au", "Au", "Au", "Au", "Au", "Au", "Au", "Au", "Au", "Au", "Au", "Au", "Au", "Au", "Au", "Au", "Au", "Au", "Au", "Au", "Au", "Au", "Au", "Au", "Au", "Au", "Au", "Au", "Au", "Au", "Au", "Au", "Au", "Au", "Au", "Au", "Au", "Au", "Au", "Au", "Au", "Au", "Au", "Au", "Au", "Au", "Au", "Au", "Au", "Au", "Au", "Au", "Au", "Au", "Au", "Au"], "positions_angstrom": [[3.636, 0.998, 5.507], [3.636, 6.528, 5.507], [3.636, 12.058, 5.507], [3.636, 17.588, 5.507], [0.992, 1.898, 5.504], [0.992, 7.428, 5.504], [0.992, 12.958, 5.504], [0.992, 18.488, 5.504], [1.894, 4.54, 5.502], [1.894, 10.07, 5.502], [1.894, 15.6, 5.502], [1.894, 21.13, 5.502], [4.539, 3.633, 5.5], [4.539, 9.163, 5.5], [4.539, 14.693, 5.5], [4.539, 20.223, 5.5], [2.765, 2.768, 6.698], [2.765, 8.298, 6.698], [2.765, 13.829, 6.698], [2.765, 19.359, 6.698], [5.53, 22.119, 6.406], [5.53, 5.529, 6.406], [5.53, 11.059, 6.406], [5.53, 16.589, 6.406], [0.936, 3.733, 7.783], [0.936, 9.263, 7.783], [0.936, 14.793, 7.783], [0.936, 20.323, 7.783], [3.732, 4.594, 7.783], [3.732, 10.124, 7.783], [3.732, 15.654, 7.783], [3.732, 21.184, 7.783], [4.595, 1.799, 7.784], [4.595, 7.329, 7.784], [4.595, 12.859, 7.784], [4.595, 18.389, 7.784], [1.799, 0.935, 7.784], [1.799, 6.465, 7.784], [1.799, 11.995, 7.784], [1.799, 17.525, 7.784], [2.765, 2.765, 8.983], [2.765, 8.295, 8.983], [2.765, 13.825, 8.983], [2.765, 19.355, 8.983], [0.0, 0.0, 8.982], [0.0, 5.53, 8.982], [0.0, 11.06, 8.982], [0.0, 16.59, 8.982], [3.704, 0.955, 10.198], [3.697, 6.455, 10.184], [3.691, 11.996, 10.19], [3.703, 17.532, 10.195], [0.937, 1.846, 10.188], [0.945, 7.347, 10.2], [0.943, 12.89, 10.196], [0.93, 18.425, 10.193], [1.81, 4.584, 10.211], [1.822, 10.101, 10.195], [1.828, 15.64, 10.227], [1.826, 21.198, 10.182], [4.57, 3.706, 10.209], [4.587, 9.213, 10.178], [4.59, 14.77, 10.224], [4.584, 20.309, 10.193], [-0.016, 0.003, 11.407], [-0.008, 5.518, 11.434], [0.011, 11.035, 11.379], [0.005, 16.58, 11.436], [2.758, 2.775, 11.446], [2.75, 8.29, 11.416], [2.772, 13.831, 11.443], [2.778, 19.379, 11.389], [0.921, 3.686, 12.561], [0.912, 9.222, 12.555], [0.961, 14.762, 12.611], [0.933, 20.263, 12.506], [3.688, 4.61, 12.562], [3.701, 10.151, 12.505], [3.729, 15.651, 12.615], [3.679, 21.194, 12.555], [4.597, 1.843, 12.54], [4.584, 7.377, 12.491], [4.649, 12.886, 12.483], [4.613, 18.43, 12.53], [1.819, 0.915, 12.492], [1.831, 6.448, 12.539], [1.848, 11.98, 12.526], [1.886, 17.525, 12.48], [2.753, 2.745, 13.375], [2.767, 8.331, 13.312], [2.826, 13.769, 13.351], [2.768, 19.34, 13.282], [0.001, -0.04, 13.311], [-0.013, 5.548, 13.377], [0.001, 11.074, 13.281], [0.063, 16.64, 13.348], [6.058, 23.343, 14.995], [4.873, 20.084, 14.926], [4.343, 17.096, 15.099], [4.383, 14.06, 14.992], [4.868, 10.267, 15.167], [6.064, 7.332, 14.882], [4.989, 26.183, 15.04], [8.824, 23.086, 14.885], [7.614, 20.123, 15.171], [7.171, 16.34, 14.984], [7.084, 13.305, 15.086], [7.654, 10.319, 14.926], [8.826, 7.05, 14.987], [7.753, 26.341, 15.042], [6.234, 24.779, 17.254], [6.16, 21.539, 17.183], [6.077, 18.363, 17.067], [5.952, 15.112, 17.187], [6.053, 11.969, 17.236], [6.193, 8.843, 17.213], [6.225, 5.719, 17.161], [3.471, 24.692, 17.164], [3.413, 21.564, 17.209], [3.297, 18.442, 17.235], [3.187, 15.298, 17.196], [3.304, 12.042, 17.059], [3.41, 8.862, 17.178], [3.459, 5.63, 17.257], [4.738, 23.106, 19.234], [4.738, 19.946, 19.234], [4.738, 16.785, 19.234], [4.738, 13.625, 19.234], [4.738, 10.465, 19.234], [4.738, 7.305, 19.234], [4.738, 26.266, 19.234], [7.503, 23.106, 19.234], [7.503, 19.946, 19.234], [7.503, 16.785, 19.234], [7.503, 13.625, 19.234], [7.503, 10.465, 19.234], [7.503, 7.305, 19.234], [7.503, 26.266, 19.234], [6.12, 24.686, 21.284], [6.12, 21.526, 21.284], [6.12, 18.366, 21.284], [6.12, 15.205, 21.284], [6.12, 12.045, 21.284], [6.12, 8.885, 21.284], [6.12, 5.725, 21.284], [3.355, 24.686, 21.284], [3.355, 21.526, 21.284], [3.355, 18.366, 21.284], [3.355, 15.205, 21.284], [3.355, 12.045, 21.284], [3.355, 8.885, 21.284], [3.355, 5.725, 21.284]]}, "structure_relaxed_by_DFT": {"cell_angstrom": [[5.53, 0.0, 0.0], [0.0, 22.12, 0.0], [0.0, 0.0, 26.784]], "elements": ["Mo", "Mo", "Mo", "Mo", "Mo", "Mo", "Mo", "Mo", "Mo", "Mo", "Mo", "Mo", "Mo", "Mo", "Mo", "Mo", "B", "B", "B", "B", "B", "B", "B", "B", "Mo", "Mo", "Mo", "Mo", "Mo", "Mo", "Mo", "Mo", "Mo", "Mo", "Mo", "Mo", "Mo", "Mo", "Mo", "Mo", "B", "B", "B", "B", "B", "B", "B", "B", "Mo", "Mo", "Mo", "Mo", "Mo", "Mo", "Mo", "Mo", "Mo", "Mo", "Mo", "Mo", "Mo", "Mo", "Mo", "Mo", "B", "B", "B", "B", "B", "B", "B", "B", "Mo", "Mo", "Mo", "Mo", "Mo", "Mo", "Mo", "Mo", "Mo", "Mo", "Mo", "Mo", "Mo", "Mo", "Mo", "Mo", "B", "B", "B", "B", "B", "B", "B", "B", "Au", "Au", "Au", "Au", "Au", "Au", "Au", "Au", "Au", "Au", "Au", "Au", "Au", "Au", "Au", "Au", "Au", "Au", "Au", "Au", "Au", "Au", "Au", "Au", "Au", "Au", "Au", "Au", "Au", "Au", "Au", "Au", "Au", "Au", "Au", "Au", "Au", "Au", "Au", "Au", "Au", "Au", "Au", "Au", "Au", "Au", "Au", "Au", "Au", "Au", "Au", "Au", "Au", "Au", "Au", "Au"], "positions_angstrom": [[3.636, 0.998, 5.507], [3.636, 6.528, 5.507], [3.636, 12.058, 5.507], [3.636, 17.588, 5.507], [0.992, 1.898, 5.504], [0.992, 7.428, 5.504], [0.992, 12.958, 5.504], [0.992, 18.488, 5.504], [1.894, 4.54, 5.502], [1.894, 10.07, 5.502], [1.894, 15.6, 5.502], [1.894, 21.13, 5.502], [4.539, 3.633, 5.5], [4.539, 9.163, 5.5], [4.539, 14.693, 5.5], [4.539, 20.223, 5.5], [2.765, 2.768, 6.698], [2.765, 8.298, 6.698], [2.765, 13.829, 6.698], [2.765, 19.359, 6.698], [5.53, 22.119, 6.406], [5.53, 5.529, 6.406], [5.53, 11.059, 6.406], [5.53, 16.589, 6.406], [0.936, 3.733, 7.783], [0.936, 9.263, 7.783], [0.936, 14.793, 7.783], [0.936, 20.323, 7.783], [3.732, 4.594, 7.783], [3.732, 10.124, 7.783], [3.732, 15.654, 7.783], [3.732, 21.184, 7.783], [4.595, 1.799, 7.784], [4.595, 7.329, 7.784], [4.595, 12.859, 7.784], [4.595, 18.389, 7.784], [1.799, 0.935, 7.784], [1.799, 6.465, 7.784], [1.799, 11.995, 7.784], [1.799, 17.525, 7.784], [2.765, 2.765, 8.983], [2.765, 8.295, 8.983], [2.765, 13.825, 8.983], [2.765, 19.355, 8.983], [0.0, 0.0, 8.982], [0.0, 5.53, 8.982], [0.0, 11.06, 8.982], [0.0, 16.59, 8.982], [3.708, 0.953, 10.17], [3.708, 6.459, 10.164], [3.698, 12.0, 10.16], [3.712, 17.532, 10.164], [0.944, 1.837, 10.162], [0.946, 7.345, 10.168], [0.947, 12.886, 10.162], [0.934, 18.418, 10.159], [1.807, 4.584, 10.184], [1.817, 10.107, 10.155], [1.835, 15.639, 10.181], [1.817, 21.19, 10.158], [4.568, 3.709, 10.182], [4.58, 9.224, 10.156], [4.598, 14.773, 10.18], [4.58, 20.305, 10.154], [-0.021, -0.009, 11.362], [-0.009, 5.525, 11.396], [0.011, 11.046, 11.331], [0.009, 16.581, 11.387], [2.757, 2.772, 11.408], [2.744, 8.304, 11.373], [2.775, 13.833, 11.396], [2.775, 19.37, 11.343], [0.92, 3.688, 12.536], [0.902, 9.23, 12.526], [0.969, 14.765, 12.558], [0.925, 20.246, 12.487], [3.684, 4.607, 12.539], [3.691, 10.168, 12.486], [3.733, 15.648, 12.558], [3.666, 21.184, 12.528], [4.602, 1.841, 12.511], [4.578, 7.39, 12.47], [4.658, 12.906, 12.452], [4.621, 18.424, 12.505], [1.814, 0.908, 12.469], [1.836, 6.457, 12.51], [1.858, 11.992, 12.507], [1.894, 17.512, 12.455], [2.754, 2.738, 13.372], [2.751, 8.362, 13.292], [2.831, 13.784, 13.326], [2.775, 19.324, 13.258], [-0.013, -0.065, 13.282], [-0.01, 5.557, 13.37], [0.009, 11.091, 13.254], [0.065, 16.629, 13.322], [5.999, 23.316, 14.956], [4.874, 20.093, 14.941], [4.26, 17.078, 15.023], [4.343, 14.04, 14.986], [4.876, 10.251, 15.111], [6.002, 7.281, 14.866], [5.032, 26.195, 15.024], [8.766, 23.121, 14.862], [7.624, 20.14, 15.117], [7.103, 16.374, 14.989], [7.028, 13.328, 15.024], [7.654, 10.312, 14.939], [8.766, 7.083, 14.953], [7.796, 26.33, 15.025], [6.228, 24.762, 17.161], [6.168, 21.537, 17.102], [6.06, 18.341, 16.94], [5.967, 15.074, 17.107], [6.042, 11.953, 17.131], [6.187, 8.842, 17.117], [6.229, 5.704, 17.084], [3.466, 24.696, 17.083], [3.416, 21.559, 17.114], [3.279, 18.448, 17.135], [3.201, 15.327, 17.107], [3.294, 12.056, 16.942], [3.408, 8.864, 17.099], [3.461, 5.64, 17.162], [4.74, 23.102, 19.084], [4.74, 19.942, 19.084], [4.74, 16.782, 19.084], [4.74, 13.622, 19.084], [4.74, 10.462, 19.084], [4.74, 7.302, 19.084], [4.74, 26.262, 19.084], [7.506, 23.102, 19.084], [7.506, 19.942, 19.084], [7.506, 16.782, 19.084], [7.506, 13.622, 19.084], [7.506, 10.462, 19.084], [7.506, 7.302, 19.084], [7.506, 26.262, 19.084], [6.123, 24.682, 21.134], [6.123, 21.522, 21.134], [6.123, 18.362, 21.134], [6.123, 15.202, 21.134], [6.123, 12.042, 21.134], [6.123, 8.882, 21.134], [6.123, 5.722, 21.134], [3.358, 24.682, 21.134], [3.358, 21.522, 21.134], [3.358, 18.362, 21.134], [3.358, 15.202, 21.134], [3.358, 12.042, 21.134], [3.358, 8.882, 21.134], [3.358, 5.722, 21.134]]}, "work_of_adhesion_is_capped": "The calculated work to part is larger than the metal's own work of cohesion, so the work of adhesion is the latter. The work to part is the interface's, and a margin of under about 0.1 J/m² doesn't settle which would break first.", "notes_on_the_results": {"warnings": ["The first layer's atoms have moved sideways against one another by 0.7 Å in rms, so that layer has turned or rearranged under the rest of the film, and the results are for that structure. In PET-MAD this placing takes 2.38 J/m² to part, against a median of 2.37 for all 16."]}, "run_times": ["search of a film's placings with PET-MAD (152 atoms): 131 s on 16 vCPUs (AMD EPYC).", "r²SCAN+rVV10 relaxation of a slab, 5 runs (56 to 152 atoms): 82 to 645 s each on 16 vCPUs (AMD EPYC, Intel Xeon)."]}